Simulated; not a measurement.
{"material": "amorphous ZrO₂", "defect": "interstitial N", "method": "These results are calculated by density functional theory, in the hybrid HSE06 unless a key names another functional. The film is modelled by 6 periodic cells, with no surface, which were chosen from 12 for a low energy and a wide gap. First the learned potential PET-MAD-S 1.6 quenched them from the melt at about 70 K/ps, with springs to keep hot anions from pairing. r²SCAN then aged each by keeping whichever of over 100 local disturbances lowered it, and r²SCAN+rVV10 relaxed it to zero stress. Plain r²SCAN then relaxed its atoms once more. Each site is a random hollow of a cell. The film only relaxes about the defect, and isn't melted or annealed with it, so an impurity that was there during growth may be bonded otherwise. The search can move the defect by a bond or more, and to another place at each charge. Our plane-wave PAW DFT code relaxed each charge at fixed volume and spin, first in r²SCAN (500 eV) from distorted starts and from the neighbouring charges' structures, and then in HSE06 (450 eV) from the best of those, at Γ. Spin–orbit coupling and zero-point motion are left out. Charged cells have Kumagai and Oba's correction, and vertical levels that of Gake et al., both in our own code, with the film's dielectric constants from perturbation theory in r²SCAN, at Γ in one to three of its cells.", "known_error": "In our tests, mostly on vacancies, H and main-group guests in oxides and nitrides, a site's thermodynamic level in HSE06 moved by 0.05 eV in VASP at the same structures (root mean square), by 0.2 in a cell four times as large, and by 0.2 with 60% more starts, which moved a mean of six sites by 0.1. Most hardly moved, and a few by 1 eV or more. Those starts moved HSE06's vertical levels by 0.4 eV, and formation energies in both HSE06 and r²SCAN by 0.2, apart from two sites in Si₃N₄. Where we compared them, HSE06's gaps of such cells lay from about 1.5 eV under measured ones (SiO₂ and AlN) to about 1 over (Nb₂O₅), so whether a level near an edge is in a real film's gap isn't settled.", "check_against_measurements": "In HSE06, eleven vertical levels in amorphous oxides were 0.9 eV from measured absorption, photoemission and detrapping energies (root mean square), which misses our bar of 0.6, though an absorption also has the attraction that these leave out. The error in a change was 1.2 eV, against 2.1 for predicting none. HSE06's thermodynamic levels in two silicate glasses failed against redox potentials in melts: under 80% of pairs were in order, and changes were worse than predicting none. A melt compensates each charge and these cells don't, and the errors follow the defect's charge, by about 1 eV for each unit.", "definitions": "A level is the Fermi level at which two relaxed charges are equal in energy, whatever barrier lies between them. A vertical level keeps the atoms of its first charge, and has no attraction between electron and hole. Each method's edges are its own highest filled and lowest empty levels of the same cell with nothing added. They can be tail states, and they and the film's own traps can lie on the miscoordinated atoms that a fast quench leaves. U is the level at which a charge gains an electron less that at which it loses one. It is given only at sites where every carrier is on or beside the defect, so its mean needn't be the difference of the mean levels. A carrier counts as spread if under about half of it lies in a sphere of 15 atoms' volume. So small a cell can't hold a shallow, hydrogen-like state. A state with no unpaired electron is spin-restricted. Each method has its own state of each charge, which is the lowest that it found, except that one with a spread carrier has to be 0.7 eV lower to count, and one with a carrier trapped elsewhere 0.5 eV. Charges that weren't tried can be lower, as the film itself can trap further carriers. A bond is any contact within 0.45 Å of the covalent radii's sum that no third atom bridges at over 80°. Formation energies have the Fermi level at the method's own valence edge, and exchange atoms with N₂ molecules. They leave out what the glass itself gained, where undoing the defect shows a gain. An atom's spin or share is that in its Voronoi cell.", "charges_tried": ["+1", "0", "−1", "−2", "−3"], "site": "3 of 6", "place_angstrom": [3.26, 1.33, 0.75], "the_host_cells_atoms_by_number_of_bonds_in_r2scan": {"O": {"2": 2, "3": 44, "4": 26}, "Zr": {"5": 1, "6": 14, "7": 17, "8": 4}}, "structure_before_relaxing_made_from_the_r2scan_host": {"lattice_angstrom": [[10.934, -0.122, 0.162], [-0.114, 11.28, 0.072], [0.161, 0.07, 10.862]], "positions_angstrom": {"O1": [3.13, 9.31, 3.2], "O2": [2.6, 5.38, 9.8], "O3": [5.47, 4.79, 5.38], "O4": [10.8, 6.61, 10.31], "O5": [4.55, 7.03, 3.26], "O6": [2.62, 10.76, 8.12], "O7": [4.6, 0.75, 9.43], "O8": [3.43, 4.46, 2.07], "O9": [6.38, 7.21, 7.99], "O10": [10.29, 1.44, 11.53], "O11": [7.09, 6.42, 3.68], "O12": [6.81, 1.28, 4.74], "O13": [9.45, -0.11, 6.65], "O14": [0.7, 9.49, 3.93], "O15": [7.52, 9.7, 7.96], "O16": [8.4, 7.69, 9.93], "O17": [2.09, 2.19, 8.44], "O18": [2.09, 0.56, 2.9], "O19": [9.95, 2.79, 7.47], "O20": [8.09, 10.7, 4.19], "O21": [4.83, 9.09, 8.9], "O22": [7.8, 10.85, 10.19], "O23": [1.36, 7.56, 6.01], "O24": [4.35, 2.72, 0.36], "O25": [3.5, 4.63, 7.32], "O26": [9.49, 7.07, 3.08], "O27": [10.01, 9.75, 10.71], "O28": [7.24, 2.45, 10.12], "O29": [2.85, 8.97, 0.73], "O30": [9.56, 6.37, 6.43], "O31": [8.59, 5.69, 1.14], "O32": [11.3, 3.45, 9.98], "O33": [6.01, 9.33, 2.89], "O34": [0.92, 5.54, 1.14], "O35": [10.4, 11.09, 2.65], "O36": [4.42, 11.37, 4.52], "O37": [10.81, 5.21, 4.39], "O38": [1.76, 3.09, 3.58], "O39": [4.76, 0.81, 1.92], "O40": [8.69, 3.93, 5.16], "O41": [4.44, 7.04, 6.27], "O42": [0.84, 10.7, 6.16], "O43": [-0.87, 3.77, 2.12], "O44": [10.79, 1.36, 4.8], "O45": [3.03, 5.32, 4.55], "O46": [4.48, 3.01, 3.83], "O47": [6.97, 3.86, 3.37], "O48": [7.43, 1.69, 7.17], "O49": [7.08, 4.29, 7.31], "O50": [3.61, 6.7, 0.73], "O51": [1.58, 7.08, 3.39], "O52": [0.49, 8.33, 1.2], "O53": [8.52, -2.15, 1.88], "O54": [2.6, 1.38, 5.91], "O55": [9.32, 8.7, 5.12], "O56": [7.27, 0.68, 1.59], "O57": [3.28, 9.25, 5.98], "O58": [-0.09, 0.63, 8.6], "O59": [2.0, -0.06, 10.96], "O60": [5.85, 5.12, 1.22], "O61": [8.75, 4.98, 9.45], "O62": [4.89, 2.57, 6.55], "O63": [2.16, 8.43, 9.18], "O64": [5.61, 5.13, 9.49], "O65": [1.75, 2.48, 11.95], "O66": [5.15, 10.12, 0.27], "O67": [11.18, 5.35, 8.0], "O68": [6.61, 9.12, 5.47], "O69": [5.36, 10.92, 7.0], "O70": [6.27, 7.72, 11.27], "O71": [10.48, 8.63, 8.12], "O72": [1.26, 3.57, 6.27], "Zr73": [6.75, 3.14, 5.47], "Zr74": [9.7, 6.71, 8.46], "Zr75": [10.09, 10.6, 4.74], "Zr76": [8.11, 3.04, 8.47], "Zr77": [9.52, 7.8, 0.93], "Zr78": [0.22, 1.96, 2.57], "Zr79": [1.01, 1.56, 10.16], "Zr80": [1.61, 5.07, 3.0], "Zr81": [6.15, 0.06, 3.25], "Zr82": [8.96, -0.27, 1.03], "Zr83": [0.53, 1.47, 6.7], "Zr84": [10.26, 4.59, 0.39], "Zr85": [1.49, 9.95, 1.99], "Zr86": [1.77, 4.26, 8.33], "Zr87": [3.31, 3.48, 5.48], "Zr88": [4.24, 4.82, 10.97], "Zr89": [5.41, 5.53, 7.36], "Zr90": [6.99, 5.89, -0.26], "Zr91": [7.69, 8.39, 3.82], "Zr92": [8.64, 5.02, 3.35], "Zr93": [4.13, 0.97, 7.46], "Zr94": [3.44, 10.21, 9.93], "Zr95": [5.26, 5.06, 3.3], "Zr96": [5.36, 8.72, 6.94], "Zr97": [4.59, 8.38, 1.72], "Zr98": [3.38, 2.28, 2.22], "Zr99": [1.96, 7.23, 10.82], "Zr100": [10.34, 4.45, 6.24], "Zr101": [7.32, 11.15, 6.26], "Zr102": [2.62, 10.86, 4.73], "Zr103": [10.79, 7.36, 4.73], "Zr104": [9.37, 10.25, 8.75], "Zr105": [3.12, 7.51, 4.69], "Zr106": [1.57, 9.12, 7.35], "Zr107": [6.62, 9.15, 9.83], "Zr108": [5.93, 1.19, 10.98], "N109": [3.26, 1.33, 0.75]}}, "gap_in_hse06_ev": 5.15, "gap_in_r2scan_ev": 3.99, "levels": [{"charges": "+1/0", "above_valence_edge_in_hse06_ev": 2.42, "below_conduction_edge_in_hse06_ev": 2.72, "above_valence_edge_in_r2scan_ev": 1.5}, {"charges": "0/−1", "above_valence_edge_in_hse06_ev": 2.69, "below_conduction_edge_in_hse06_ev": 2.45, "above_valence_edge_in_r2scan_ev": 1.9}, {"charges": "−1/−2", "above_valence_edge_in_hse06_ev": 3.68, "below_conduction_edge_in_hse06_ev": 1.46, "above_valence_edge_in_r2scan_ev": 2.68}, {"charges": "−2/−3", "above_valence_edge_in_hse06_ev": 2.74, "below_conduction_edge_in_hse06_ev": 2.41, "above_valence_edge_in_r2scan_ev": 1.97}, {"charges": "−1/−3", "above_valence_edge_in_hse06_ev": 3.21, "below_conduction_edge_in_hse06_ev": 1.94, "above_valence_edge_in_r2scan_ev": 2.33}], "vertical_levels": [{"from_charge": "0", "to_charge": "+1", "above_valence_edge_in_hse06_ev": 0.63, "below_conduction_edge_in_hse06_ev": 4.51}, {"from_charge": "0", "to_charge": "−1", "above_valence_edge_in_hse06_ev": 4.32, "below_conduction_edge_in_hse06_ev": 0.82}, {"from_charge": "−1", "to_charge": "0", "above_valence_edge_in_hse06_ev": 1.19, "below_conduction_edge_in_hse06_ev": 3.96}, {"from_charge": "−2", "to_charge": "−1", "above_valence_edge_in_hse06_ev": 0.83, "below_conduction_edge_in_hse06_ev": 4.32}, {"from_charge": "−2", "to_charge": "−3", "above_valence_edge_in_hse06_ev": 4.07, "below_conduction_edge_in_hse06_ev": 1.07}, {"from_charge": "−3", "to_charge": "−2", "above_valence_edge_in_hse06_ev": 1.53, "below_conduction_edge_in_hse06_ev": 3.62}], "u_by_charge_in_hse06_ev": {"0": 0.27, "−1": 0.99, "−2": -0.94}, "states_in_hse06": [{"charge": "+1", "unpaired_electrons": 0, "carriers": "on or beside the defect", "lowest_of_the_charges_tried_at_fermi_levels": "below 2.42 eV", "formation_energy_in_hse06_ev": 0.95, "formation_energy_in_r2scan_ev": 1.67, "correction_included_in_hse06_ev": 0.13, "bonds_of_the_added_N": "O at 1.38, O at 1.47, Zr at 2.24, Zr at 2.35 Å", "new_bonds_between_anions": ["O24–N109 at 1.37 Å", "O65–N109 at 1.47 Å"], "other_minima": [{"uncorrected_energy_over_this_in_hse06_ev": 0.18, "unpaired_electrons": 0}, {"uncorrected_energy_over_this_in_hse06_ev": 0.19, "unpaired_electrons": 2}], "unpaired_electrons_tried_in_either_method": [0, 2], "starts": {"HSE06": 3, "r²SCAN": 22}, "largest_force_ev_per_angstrom": 0.016, "relaxed_positions_of_atoms_that_moved_over_0.15_angstrom": {"O2": [2.63, 5.77, 9.63], "O8": [3.5, 4.26, 1.99], "O9": [6.27, 7.3, 8.05], "O17": [1.99, 2.11, 8.29], "O18": [1.95, 0.56, 2.81], "O24": [3.02, 3.32, -0.58], "O28": [7.31, 2.38, 10.0], "O36": [4.15, 11.73, 3.84], "O39": [5.12, 1.36, 1.56], "O50": [3.44, 6.72, 0.93], "O56": [7.44, 0.58, 1.57], "O59": [1.86, -0.17, 10.97], "O63": [2.1, 8.57, 9.2], "O69": [5.24, 10.98, 6.8], "O70": [6.16, 7.62, 11.23], "Zr81": [6.18, 0.22, 3.11], "Zr82": [9.09, -0.4, 1.04], "Zr86": [1.87, 4.25, 8.45], "Zr88": [4.16, 5.07, 10.98], "Zr98": [3.43, 2.11, 2.43], "Zr107": [6.56, 8.99, 9.76], "Zr108": [6.3, 0.88, 10.77], "N109": [2.74, 2.21, 0.18]}}, {"charge": "0", "unpaired_electrons": 1, "carriers": "on or beside the defect", "lowest_of_the_charges_tried_at_fermi_levels": "above 2.42 eV and below 2.69 eV", "formation_energy_in_hse06_ev": 3.37, "formation_energy_in_r2scan_ev": 3.17, "bonds_of_the_added_N": "O at 1.34, Zr at 2.25, Zr at 2.39, Zr at 2.60 Å", "new_bonds_between_anions": ["O24–N109 at 1.34 Å"], "atoms_with_most_spin": [{"atom": "N109", "spin": 0.73}, {"atom": "O24", "spin": 0.17, "from_the_added_atom_angstrom": 1.3, "bonds": "N at 1.34, Zr at 2.15, Zr at 2.29, Zr at 2.77 Å"}], "other_minima": [{"uncorrected_energy_over_this_in_hse06_ev": 0.32, "unpaired_electrons": 1}], "unpaired_electrons_tried_in_either_method": [1, 3], "starts": {"HSE06": 2, "r²SCAN": 27}, "largest_force_ev_per_angstrom": 0.029, "relaxed_positions_of_atoms_that_moved_over_0.15_angstrom": {"O2": [2.55, 5.68, 9.65], "O17": [1.93, 2.14, 8.24], "O24": [4.02, 2.7, 0.17], "O36": [4.34, 11.49, 4.22], "O39": [4.98, 1.04, 1.74], "O56": [7.42, 0.63, 1.61], "Zr79": [1.18, 1.64, 10.19], "Zr88": [4.08, 4.91, 10.87], "Zr108": [6.21, 0.9, 10.86], "N109": [3.01, 2.9, -0.69]}}, {"charge": "−1", "unpaired_electrons": 0, "carriers": "on or beside the defect", "lowest_of_the_charges_tried_at_fermi_levels": "above 2.69 eV and below 3.21 eV", "formation_energy_in_hse06_ev": 6.07, "formation_energy_in_r2scan_ev": 5.07, "correction_included_in_hse06_ev": 0.0, "bonds_of_the_added_N": "O at 1.44, Zr at 2.15, Zr at 2.18, Zr at 2.24 Å", "new_bonds_between_anions": ["O24–N109 at 1.44 Å"], "unpaired_electrons_tried_in_either_method": [0, 2], "starts": {"HSE06": 1, "r²SCAN": 25}, "largest_force_ev_per_angstrom": 0.024, "relaxed_positions_of_atoms_that_moved_over_0.15_angstrom": {"O2": [2.55, 5.59, 9.69], "O17": [1.9, 2.14, 8.25], "O24": [3.19, 2.91, -0.79], "O39": [4.93, 1.02, 1.95], "Zr79": [1.16, 1.65, 10.19], "N109": [4.14, 2.59, 0.25]}}, {"charge": "−2", "unpaired_electrons": 1, "carriers": "on or beside the defect", "formation_energy_in_hse06_ev": 9.75, "formation_energy_in_r2scan_ev": 7.75, "correction_included_in_hse06_ev": 0.15, "bonds_of_the_added_N": "Zr at 2.13, Zr at 2.15, Zr at 2.20 Å", "atoms_with_most_spin": [{"atom": "N109", "spin": 0.82}], "unpaired_electrons_tried_in_either_method": [1], "starts": {"HSE06": 1, "r²SCAN": 24}, "largest_force_ev_per_angstrom": 0.037, "relaxed_positions_of_atoms_that_moved_over_0.15_angstrom": {"O2": [2.56, 5.8, 9.55], "O10": [10.43, 1.4, 11.6], "O17": [1.92, 2.07, 8.2], "O24": [2.64, 3.27, -0.86], "O28": [7.38, 2.32, 10.08], "O32": [11.13, 3.45, 9.96], "O63": [2.11, 8.59, 9.22], "Zr79": [1.23, 1.77, 10.2], "Zr88": [4.03, 4.78, 10.85], "N109": [4.61, 2.74, 0.45]}}, {"charge": "−3", "unpaired_electrons": 0, "lowest_of_the_charges_tried_at_fermi_levels": "above 3.21 eV", "formation_energy_in_hse06_ev": 12.49, "formation_energy_in_r2scan_ev": 9.72, "correction_included_in_hse06_ev": 0.41, "bonds_of_the_added_N": "Zr at 1.97, Zr at 2.03, Zr at 2.12 Å", "other_minima": [{"uncorrected_energy_over_this_in_hse06_ev": 0.33, "unpaired_electrons": 0}], "unpaired_electrons_tried_in_either_method": [0], "starts": {"HSE06": 2, "r²SCAN": 13}, "largest_force_ev_per_angstrom": 0.033, "relaxed_positions_of_atoms_that_moved_over_0.15_angstrom": {"O2": [2.58, 5.8, 9.54], "O10": [10.44, 1.4, 11.61], "O17": [1.92, 2.06, 8.2], "O24": [2.59, 3.29, -0.87], "O28": [7.39, 2.33, 10.06], "O32": [11.1, 3.44, 9.96], "O39": [4.74, 0.63, 1.96], "O63": [2.12, 8.59, 9.22], "O65": [1.79, 2.47, 12.1], "Zr79": [1.24, 1.78, 10.21], "Zr88": [4.06, 4.71, 10.88], "N109": [4.66, 2.75, 0.62]}}]}